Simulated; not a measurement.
{"formula": "KNa2AlP2", "space_group": "Ibam", "property": "relaxed structure and formation energy", "method": {"name": "r²SCAN+rVV10", "program": "dft"}, "notes": ["A learned potential took the relaxation's first steps, and DFT finished it. No distortion of lower symmetry was looked for, except any that an order of spins or orbitals brings, so the crystal may be unstable against one.", "The hull is built from a list of measured and predicted phases of these elements, in the same method. Most of those were relaxed by a learned potential and then loosely by DFT, which in a few left the potential's cell as it was.", "The formation energy is relative to bcc K, bcc Na, fcc Al and black P (measured enthalpies usually start from red P or else from white P, which lies higher).", "Our list of phases has no other structure of this formula, so none was compared.", "The gap in r²SCAN+rVV10 is typically 20 to 30% too narrow, by our tests."], "values": {"formation_energy_eV_per_atom": -0.607, "energy_above_hull_meV_per_atom": 67, "cohesive_energy_eV_per_atom": 2.94, "band_gap_eV": 1.48, "gap_is_direct": false, "least_direct_gap_eV": 1.59, "density_g_per_cm3": 1.94, "volume_Å3_per_atom": 24.76, "magnetic_order": "none", "dimensions_of_bonding": 3, "is_polar": false, "nearest_neighbours_Å": {"Al–P": 2.41, "Na–P": 2.8, "K–K": 3.09}, "neighbours": {"K": "2 K at 3.09 Å, 4 P at 3.22 Å, 2 Al at 3.86 Å and 4 Na at 3.94 Å", "Na": "4 P (1 at 2.80, 1 at 2.82 and 2 at 3.32 Å, the nearest two 143° apart), 2 Al at 3.16 Å, 4 Na (2 at 3.64 and 2 at 3.92 Å) and 2 K at 3.94 Å [1 more P at 3.75 Å]", "Al": "4 P at 2.41 Å [AlP₄ tetrahedron, angles 100 to 116°]", "P": "2 Al at 2.41 Å (80° apart), 4 Na (1 at 2.80, 1 at 2.82 and 2 at 3.32 Å) and 2 K at 3.22 Å"}, "shortest_distances_of_other_pairs_Å": {"Al–Al": 3.09}, "lowest_mixture_of_other_formulas": [{"formula": "Na3AlP2", "space_group": "Ibam", "share_of_atoms": 0.5, "formation_energy_eV_per_atom": -0.642, "structure_is_from": "the Materials Project"}, {"formula": "K2NaAlP2", "space_group": "Ibam", "share_of_atoms": 0.5, "formation_energy_eV_per_atom": -0.707, "structure_is_from": "the Materials Project"}], "energy_above_that_mixture_meV_per_atom": 67}, "structure": {"cell": {"a": 7.714, "b": 12.462, "c": 6.183}, "sites": [["K", "4a", 0, 0, 0.25], ["Na", "8j", 0.1567, 0.3016, 0], ["Al", "4b", 0.5, 0, 0.25], ["P", "8j", 0.1742, 0.6026, 0]], "relaxed_in": "r²SCAN+rVV10", "before_relaxation": {"source": "a calculated one from the Open Quantum Materials Database", "space_group": "Ibam", "cell": {"a": 7.694, "b": 12.538, "c": 6.295}, "sites": [["K", "4a", 0, 0, 0.25], ["Na", "8j", 0.156, 0.3005, 0], ["Al", "4b", 0.5, 0, 0.25], ["P", "8j", 0.1744, 0.6013, 0]]}}, "notes_on_the_results": {"notes": ["Through its 4 P, Na shares edges with 4 Na and 2 Al, and corners with 4 Na (Na–P–Na 93 to 138°) and 4 Al. Through its 4 P, Al shares edges with 4 Na and 2 Al, and corners with 8 Na. That count leaves out K.", "No moments survive from a start with parallel spins.", "The band gap is indirect, from the zone-boundary point k = (0, 1, 0) to Γ. The least direct gap lies at Γ. Here k is in the reciprocal axes of the conventional cell."], "on_the_method": {"known_error": "On compounds with a large volume per atom in our tests, it missed measured formation enthalpies by 0.06 eV per atom and volumes by 1.7% on average. Its competing phases and elements may have used any of our builds. Put on one zero, their energies agreed within 0.13 meV per atom in nine of ten, but about one magnetic run in fifty ended in another state."}}, "run_times": {"relaxation_and_ground_state": ["The learned potential PET-MAD, first guess at the structure, which DFT may not use (12 atoms): 15 s on 4 vCPUs (AMD EPYC).", "r²SCAN+rVV10 single point, 2 runs (12 atoms): 13 s (135 k-points) and 14 s (32 k-points, spin-polarised) on 4 vCPUs (Intel Xeon).", "r²SCAN+rVV10 relaxation (12 atoms, 32 k-points, 5 steps): 9 s on 4 vCPUs (Intel Xeon).", "r²SCAN+rVV10 single point with band energies (12 atoms, 32 k-points, bands at 66 k-points): 10 s on 16 vCPUs (Intel Xeon).", "r²SCAN+rVV10 single point with band energies (12 atoms, 32 k-points, bands at 14 k-points): 17 s on 4 vCPUs (Intel Xeon).", "Together these used 7.2 vCPU-minutes."]}}